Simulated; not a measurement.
{"formula": "Rb2KEuF6", "space_group": "P2_1/c", "property": "Mössbauer parameters", "of": {"nucleus": "151Eu"}, "method": {"name": "r²SCAN", "program": "dft", "known_error": "In our tests its isomer shifts missed 26 measured ones by 1.3 mm/s on average, of a range of 14."}, "notes": ["The parameters are for atoms at rest. Velocities are for the γ ray of 21.54 keV. The coupling is eQVzz, for the ground level's tabulated quadrupole moment Q of +903 mb (Stone, IAEA, INDC(NDS)-0833, 2021).", "The isomer shift is against EuF₃, from the density at the nucleus by a straight line that is fitted to the measured shifts of 26 sites. It spreads the shifts of Eu(II) about half as widely again as they are measured. For Eu(III) it has held only in oxides and a fluoride. Beside Cl and Br, r²SCAN left that ion partly divalent, and its shift 4 mm/s too low. We haven't compared this nucleus's calculated couplings with measured ones.", "Spin–orbit coupling is left out, which can move the gradients at and beside Eu. In our tests it moved some heavy elements' by next to nothing, and Bi's in Bi₂Se₃ by over half.", "The gradients are those of the magnetic state, whose order, uneven filling of the orbitals or slight distortion can give a site a gradient or an asymmetry that the structure's symmetry forbids.", "The remaining notes are on the crystal's structure and ground state.", "r²SCAN puts Eu's filled 4f levels too high, which narrows the gap of a compound of divalent Eu or closes it, and its volume can be 5% too small. It also binds trivalent Eu too weakly, by about 0.6 eV for each Eu atom beyond its usual error, in our test against measurement.", "Beside the open 4f shell of trivalent Ce, Eu or Yb, the gap in r²SCAN usually opens at the 4f levels, and was 4 to 8 times too narrow in our tests on five oxides.", "r²SCAN can choose the wrong magnetic order, or give one to a crystal that really has none."], "caution": "The crystal's structure or ground state is in some doubt; see the notes after the results.", "values": {"sites": {"Eu": {"isomer_shift_mm_per_s": 2.3, "quadrupole_coupling_mm_per_s": null}}}, "structure": {"cell": {"a": 6.553, "b": 6.703, "c": 11.236, "beta": 124.84}, "sites": [["Rb", "4e", 0.2314, 0.0459, 0.7476], ["K", "2a", 0, 0, 0], ["Eu", "2d", 0.5, 0, 0.5], ["F", "4e", 0.1817, 0.1905, 0.451], ["F", "4e", 0.2519, 0.7353, 0.441], ["F", "4e", 0.3716, 0.0471, 0.2708]], "relaxed_in": "r²SCAN", "starting_structure": "a guess, made by putting other elements into another crystal's structure, and relaxing or resizing it with learned potentials"}, "ground_state": {"method": "r²SCAN", "program": "dft", "energy_above_hull_meV_per_atom": 21, "magnetic_order": "ferromagnetic", "kind_of_order_is_decided_in_this_method": false}, "notes_on_the_results": {"notes": ["At Eu the calculation gives a quadrupole coupling eQVzz of +5.59 mm/s, from Vzz = +4.45 at 54° to its shortest bond (to F) and η = 0.18, with Vzz in 10²¹ V/m².", "No quadrupole coupling is given as a value, since the f shell isn't half full, and this calculation can't be relied on for which of its orbitals are filled.", "No hyperfine field is given, since in our tests at Eu and Gd its contact part was 3 to 8 times the whole measured field.", "The remaining notes are on the crystal's structure and ground state.", "Its Eu has a moment of about 6 μB, which marks it as trivalent, or nearly so. The real trivalent ion has no moment in its ground state, since its orbital moment, which is left out here, cancels its spin. r²SCAN also puts its one empty majority-spin 4f level at or just above the Fermi level, which closes any real gap or makes it far too narrow.", "The magnetic order is undecided, since the lowest states are too close to rank with confidence."]}, "run_times": {"this_property": ["r²SCAN single point with electric field gradients (20 atoms, 100 k-points, spin-polarised): 57 s on 16 vCPUs (AMD EPYC)."]}}